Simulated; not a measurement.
{"formula": "Ge2Sb2Te5", "space_group": "P-3m1", "property": "core-level binding energy in X-ray photoemission", "of": {"line": "Ge 3d5/2"}, "method": {"name": "HSE06 without the valence electrons' spin–orbit coupling, with a core electron taken out of one atom in a supercell of 81 atoms, and the valence electrons relaxed (ΔSCF)", "program": "dft", "known_error": "In our tests without moments, this calculation in HSE06 put 15 measured lines of elements past Ti too low by 0.4 to 2.8 eV, so only differences between one element's crystals should be set against measurements."}, "notes": ["The hole leaves the supercell charged. The DFT code adds 0.03 eV for its periodic images, with the electrons' permittivity of 34.0 to 55.4 that it gives in r²SCAN.", "Counted from the valence band's top, an energy tells as much of that top as of the atom's charge, and a spectrum that is counted from the Fermi level would lie higher.", "If the valence band's top is mainly of the p states of Te, spin–orbit coupling would raise it, and the energy with it, by tenths of an eV.", "The energies are the calculation's own, with no measured line to set their scale. In the supercell, the DFT code's search for a lower state of the electrons was off. Satellites, vibrations and surfaces are left out.", "The remaining notes are on the crystal's structure and ground state.", "A crystal with this formula and space group has been made, but this one began from another, predicted structure, and needn't have the same arrangement of atoms.", "Without spin–orbit coupling, a narrow gap in r²SCAN+rVV10 of a compound of Sb, Te, Hg or Tl can be too wide as well as too narrow.", "With spin–orbit coupling a gap in r²SCAN+rVV10 is usually too narrow, so it needn't be nearer the real one than the gap without."], "values": {"binding_energy_from_the_valence_band_top_eV": 29.4, "counted_from": "the valence band's top"}, "structure": {"cell": {"a": 4.246, "c": 17.214}, "sites": [["Ge", "2d", "1/3", "2/3", 0.0993], ["Sb", "2c", 0, 0, 0.3134], ["Te", "1a", 0, 0, 0], ["Te", "2d", "1/3", "2/3", 0.4126], ["Te", "2d", "1/3", "2/3", 0.8038]], "relaxed_in": "r²SCAN+rVV10", "starting_structure": "a calculated one from the Materials Project"}, "ground_state": {"method": "r²SCAN+rVV10", "program": "dft", "energy_above_hull_meV_per_atom": 17, "magnetic_order": "none"}, "notes_on_the_results": {"notes": ["The same calculation in plain r²SCAN gives 30.19 eV. Part of that difference is the core's own, and alike in all of the element's crystals."]}, "run_times": {"this_property": ["HSE06 single point (9 atoms, 98 k-points): 32 s on 16 vCPUs (AMD EPYC).", "r²SCAN DFPT permittivity and Born charges with their ground state (9 atoms, 144 k-points, 2,304-point k-mesh for the density and further k-points of its own for the field's response): 6.0 min on 16 vCPUs (AMD EPYC).", "pydefect, image-charge correction: 2 s on 4 vCPUs (Intel Xeon).", "HSE06 ΔSCF core-level binding energy from a ground state and a spin-polarised core-hole run (81 atoms, 9 k-points): 3.0 h on 32 vCPUs (Intel Xeon).", "r²SCAN+rVV10 single point (9 atoms, 81 k-points): 16 s on 4 vCPUs (AMD EPYC).", "r²SCAN single point (9 atoms, 81 k-points): 20 s on 4 vCPUs (AMD EPYC).", "r²SCAN ΔSCF core-level binding energy from a ground state and a spin-polarised core-hole run (81 atoms, 9 k-points): 7.3 min on 16 vCPUs (AMD EPYC).", "Together these used 100 vCPU-hours."]}}